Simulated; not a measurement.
{"formula": "OsO4", "space_group": "C2/c", "property": "relaxed structure and ground state", "method": {"name": "vdW-DF3-opt2", "program": "VASP 6.6.1", "in_general": "The crystal is relaxed with density functional theory in VASP, a plane-wave PAW code, using vdW-DF3-opt2, a nonlocal van der Waals functional, with spin. DFT starts from a learned potential's guess (PET-MAD or PET-OMat) where that lies near the starting structure, and from the starting structure too where the guess goes far. A few collinear magnetic orders are tried wherever a moment survives, and the relaxation keeps the starting symmetry unless such an order lowers it. All this is at 0 K, for perfectly ordered crystals, without zero-point energy, spin–orbit coupling or a Hubbard U. VASP gives the energies, forces and stresses, and our own optimiser moves the atoms and the cell, with the stress corrected for the finite cutoff.", "caveats": ["An early structure has it in C2. This is the later one, in C2/c."]}, "values": {"volume_Å3_per_atom": 15.62, "density_g_per_cm3": 5.4, "formation_energy_eV_per_atom": -1.068, "band_gap_eV": 3.24, "least_direct_gap_eV": 3.31, "magnetic_order": "none"}, "structure": {"cell": {"a": 9.307, "b": 4.427, "c": 8.477, "beta": 116.55}, "sites": [["Os", "4e", 0, 0.2443, 0.25], ["O", "8f", 0.1179, 0.02, 0.4252], ["O", "8f", 0.1193, 0.4684, 0.1927]], "relaxed_in": "vdW-DF3-opt2", "starting_structure": "a calculated one from the Materials Project", "before_relaxation": {"space_group": "C2/c", "cell": {"a": 9.322, "b": 4.436, "c": 8.466, "beta": 116.43}, "sites": [["Os", "4e", 0, 0.2467, 0.25], ["O", "8f", 0.1172, 0.0232, 0.4252], ["O", "8f", 0.1192, 0.47, 0.1927]]}}, "notes_on_the_results": {"notes": ["Relaxed OsO₄: space group C2/c, 10 atoms in the primitive cell, 15.62 Å³ per atom, 5.40 g/cm³", "Neighbours: Os has 4 O at 1.71 Å [OsO₄ tetrahedron]. O1 has 1 Os at 1.71 Å. O2 has 1 Os at 1.71 Å.", "The strongest bonds, judged by their lengths, form separate OsO₄ groups, and the shortest contact between those is O–O at 2.99 Å.", "Formation energy: −1.068 eV per atom, from hcp Os (space group P6_3/mmc) and O₂ molecules.", "Magnetism: no moments survive from a start with parallel spins.", "Band gap (vdW-DF3-opt2): 3.24 eV, indirect, from the zone-boundary point k = (0.5, 0.5, −0.5) to the zone-boundary point k = (1, 0, 0). The least direct gap is 3.31 eV, at the zone-boundary point k = (1, 0, 0). Here k is in the reciprocal axes of the conventional cell."]}, "run_times": {"this_calculation": ["VASP, vdW-DF3-opt2 single point (10 atoms, 30 k-points, spin-polarised, light settings): 40 s on 16 vCPUs (AMD EPYC).", "The learned potential PET-OMat, finite-difference Hessian to precondition DFT's relaxation, 2 runs (10 atoms): 8 s each on 4 vCPUs (AMD EPYC).", "VASP, vdW-DF3-opt2 relaxation, 2 runs (10 atoms): 2.0 min (128 k-points, 3 steps) and 2.4 min (30 k-points, 7 steps) on 16 vCPUs (AMD EPYC).", "VASP, vdW-DF3-opt2 single point with band energies (10 atoms, 64 k-points, bands at 261 k-points): 1.9 min on 16 vCPUs (AMD EPYC).", "Together these used 1.8 vCPU-hours."]}}